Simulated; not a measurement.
{"formula": "KMg(NH)(NH2)", "space_group": "Pnma", "property": "Seebeck coefficient against doping and temperature", "of": {"carriers": "holes"}, "method": {"name": "Boltzmann equation at a constant relaxation time, on r²SCAN's bands with spin–orbit coupling", "program": "The DFT code and BoltzTraP2 26.3.1", "known_error": "In our only tests with gaps over 1 eV in r²SCAN, on three oxides and TiCoSb, whose gaps reach 2.2 eV, it fell short of all 14 measured coefficients, typically by a third. Our checks add no k-points between the lines that a note describes, so a value can occasionally be off by several times what they show, above all where many bands cross near an edge, as in a supercell."}, "notes": ["Each mass is that of one parabolic band with as many holes and the same conductivity or Seebeck coefficient.", "While one sign of carrier conducts, the coefficient depends on how the relaxation time changes with energy, and not on its length. The second set of values has scattering in proportion to the density of states, which in doped crystals missed measurements by more, nearly always falling short, and sometimes had the wrong sign.", "The highest power factor is sought among the dopings of 10¹⁷ to 10²¹ per cm³ that give the coefficient the carriers' own sign, and leave the Fermi level within 0.5 eV of the gap.", "Doping only moves the Fermi level in the static crystal's bands, which is crude at 10²¹ per cm³. Phonon drag and polarons are left out, and whether the crystal can be so doped or so heated isn't calculated.", "The remaining notes are on the crystal's structure and ground state.", "The gap in r²SCAN is typically 20 to 30% too narrow, by our tests."], "caution": "Some of these results are doubtful; see the notes after them.", "values": {"net_doping_per_cm3": [1e+18, 1e+19, 1e+20, 1e+21], "seebeck_coefficient_microvolt_per_K": {"300 K": [693, 495, 296, 87], "600 K": [726, 528, 328, 117], "900 K": [742, 544, 344, 136]}, "seebeck_coefficient_with_scattering_by_density_of_states_microvolt_per_K": {"300 K": [716, 518, 322, 118], "600 K": [753, 555, 355, 140], "900 K": [759, 561, 361, 147]}, "seebeck_coefficient_by_axis_microvolt_per_K": {"a": {"300 K": [632, 434, 235, 47], "600 K": [705, 506, 309, 141], "900 K": [787, 588, 393, 224]}, "b": {"300 K": [695, 496, 297, 87], "600 K": [726, 528, 328, 117], "900 K": [741, 543, 343, 134]}, "c": {"300 K": [631, 433, 234, 49], "600 K": [706, 508, 311, 144], "900 K": [796, 597, 402, 236]}}, "conductivity_over_relaxation_time_1e18_per_ohm_m_s": {"300 K": [0.015, 0.15, 1.5, 14], "600 K": [0.014, 0.14, 1.4, 14], "900 K": [0.013, 0.13, 1.3, 12]}, "conductivity_over_relaxation_time_by_axis_1e18_per_ohm_m_s": {"a": {"300 K": [0.00054, 0.0053, 0.05, 0.27], "600 K": [0.00035, 0.0035, 0.034, 0.27], "900 K": [0.00033, 0.0033, 0.033, 0.32]}, "b": {"300 K": [0.043, 0.43, 4.3, 43], "600 K": [0.042, 0.42, 4.2, 40], "900 K": [0.038, 0.38, 3.8, 35]}, "c": {"300 K": [0.00058, 0.0058, 0.054, 0.29], "600 K": [0.00038, 0.0038, 0.037, 0.3], "900 K": [0.00037, 0.0037, 0.037, 0.36]}}, "fermi_level_below_the_valence_band_top_eV": {"300 K": [-0.15, -0.09, -0.03, 0.06], "600 K": [-0.34, -0.22, -0.1, 0.06], "900 K": [-0.54, -0.36, -0.18, 0.03]}, "conductivity_mass_in_electron_masses": {"300 K": [1.9, 1.9, 1.9, 1.9], "600 K": [2.0, 2.0, 2.0, 2.1], "900 K": [2.2, 2.2, 2.2, 2.4]}, "seebeck_mass_in_electron_masses": {"300 K": [4.7, 4.7, 4.6, 3.0], "600 K": [3.0, 3.0, 3.0, 2.2], "900 K": [2.3, 2.3, 2.2, 1.8]}, "highest_power_factor_over_relaxation_time_1e10_W_per_m_K2_s": {"300 K": 18, "600 K": 24, "900 K": 25}, "doping_at_that_power_factor_per_cm3": {"300 K": 4e+20, "600 K": 5e+20, "900 K": 5e+20}, "seebeck_coefficient_at_that_power_factor_microvolt_per_K": {"300 K": 184, "600 K": 191, "900 K": 194}, "gap_of_these_bands_eV": 2.34}, "structure": {"cell": {"a": 9.433, "b": 3.649, "c": 9.788}, "sites": [["K", "4c", 0.2372, 0.25, 0.1713], ["Mg", "4c", 0.4617, 0.25, 0.896], ["N", "4c", 0.0068, 0.25, 0.8106], ["N", "4c", 0.1245, 0.25, 0.4586], ["H", "4c", 0.2328, 0.25, 0.4602], ["H", "8d", 0.0428, 0.0328, 0.8657]], "relaxed_in": "r²SCAN", "starting_structure": "a measured one, of the deuterated compound, from the Crystallography Open Database"}, "ground_state": {"method": "r²SCAN", "program": "dft", "energy_above_hull_meV_per_atom": 0, "magnetic_order": "none"}, "notes_on_the_results": {"notes": ["The bands have a gap of 2.34 eV, against a gap of 2.34 eV without spin–orbit coupling.", "Within 0.3 eV of their top, the valence bands have maxima at Γ (one valley) and at the zone-boundary point k = (0, 0, 0.5) (one valley, 0.02 eV lower). Here k is in the reciprocal axes of the conventional cell. Valleys with a barrier of under 15 meV between them count as one. Where two bands cross, the interpolation can make the crossing look like a valley.", "The sums count the calculated bands' states within 1.2 eV of the band edges, with BoltzTraP2's limit on the Fermi function's argument (fd._FD_XMAX) set to 60. For the second set, our script finds the mean squared velocity at each energy in bins of 0.005 meV, on up to eight randomly shifted k-meshes.", "BoltzTraP2 interpolated the bands from 332 k-points that symmetry leaves distinct, and misses further points near the edges by about 1 meV. The crystal's lattice planes lie up to 9.8 Å apart, so each k-point near a band edge was put on a line of 12 across the zone, at right angles to those planes. As a check, the sums were repeated with lines of half as many, and with a Fourier series that is smoother from one line to the next, each time with other random shifts. That changes the given tables of Seebeck coefficients and conductivities by 3% or less, with a coefficient's size taken as at least 86 μV/K and at most 500.", "The values without an axis are for grains of all orientations side by side. It can conduct under 5% as well along a and along c as it does at best, so the coefficient there is of little use."]}, "run_times": {"this_property": ["r²SCAN+SOC single point with band energies, 3 runs (28 atoms, 32 k-points): from 20 s (bands at 32 k-points) to 41 s (bands at 125 k-points) on 16 vCPUs (AMD EPYC), summing to 90 s.", "r²SCAN+SOC single point with band energies (28 atoms, 32 k-points, bands at 135 k-points): 40 s on 16 vCPUs (Intel Xeon).", "BoltzTraP2, band interpolation and Boltzmann transport, 3 runs (28 atoms, 12 bands): from 11 s (252 irreducible k-points) to 12 s (332 irreducible k-points) on 4 vCPUs (AMD EPYC), summing to 35 s.", "BoltzTraP2, band interpolation and search for valleys (28 atoms, 12 bands, 203 irreducible k-points): 2 s on 4 vCPUs (Intel Xeon).", "Together these used 37 vCPU-minutes."]}}